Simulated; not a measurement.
{"formula": "BaGeN2", "space_group": "Cmce", "property": "large polarons", "method": {"name": "r²SCAN, by Fröhlich's model and Feynman's solution of it, from the band masses, the Born charges and the vibrations at Γ", "program": "dft", "known_error": "In our tests on six simple semiconductors and halides, the electrons' coupling lay within 20% of the value that follows from measurements in five (listed by Devreese, arXiv:cond-mat/0004497) and was half of it in CuCl (whose measured phonon we took from memory), and holes, edges of d or f bands and compounds of Pb, Bi or Po weren't tested."}, "notes": ["Masses are in electron masses, at the polar phonons' energy from each band edge, and α is the Fröhlich coupling. The model leaves out short-range forces, which can trap a carrier whatever its α.", "The remaining notes are on the crystal's structure and ground state.", "The gap in r²SCAN is typically 20 to 30% too narrow, by our tests."], "structure": {"cell": {"a": 5.807, "b": 11.868, "c": 7.701}, "sites": [["Ba", "8f", 0, 0.1715, 0.0714], ["Ge", "8f", 0, 0.0554, 0.6453], ["N", "8e", 0.25, 0.3775, 0.25], ["N", "8f", 0, 0.1004, 0.4066]], "relaxed_in": "r²SCAN", "starting_structure": "a calculated one from the Open Quantum Materials Database"}, "values": {"electron_frohlich_coupling": 1.41, "electron_polaron_binding_meV": 65, "electron_polaron_mass_m_e": 0.46, "hole_frohlich_coupling": 2.88, "hole_polaron_binding_meV": 133, "hole_polaron_mass_m_e": 2.8, "mean_longitudinal_polar_phonon_meV": 45}, "ground_state": {"method": "r²SCAN", "program": "dft", "energy_above_hull_meV_per_atom": 0, "magnetic_order": "none"}, "notes_on_the_results": {"notes": ["ε∞ is 5.32 and ε₀ is 17.1, and 1/ε∞ − 1/ε₀, as a mean over directions, is 0.129. The longitudinal polar modes that screen most lie between 17 and 101 meV. One mean stands for them only roughly.", "Electrons, at Γ: the conductivity mass is 0.36, and α uses ⟨√m⟩² = 0.35. Summed over the polar modes, α is 1.41, and with a mean phonon of 45 meV the length √(ħ/2mω) is 15.5 Å. The polaron is bound by 64.7 meV, and its mass is 0.46.", "Holes, at Γ: the conductivity mass is 1.3, and α uses ⟨√m⟩² = 1.5. Summed over the polar modes, α is 2.88, and with a mean phonon of 45 meV the length √(ħ/2mω) is 7.6 Å. The polaron is bound by 133 meV, and its mass is 2.8. With the band's anisotropy, the coupling adds to the polaron's mass, to first order, as α = 3.66 would in a round band. By direction and band, the masses run from about 0.66 to 9.1 or more, so one mass stands for them only roughly. The band is no ellipsoid, and by a rough estimate its warping could change the polaron's mass by a tenth to a fifth. At 0.53 Å⁻¹ from this edge the band is still within 0.05 eV of it, so these carriers' values are rough.", "Each band within 0.12 eV of an edge is calculated out to 0.4 Å⁻¹ from it, and interpolated smoothly between the calculated directions. The conductivity mass is from the carriers' mean squared speed in those bands, by Boltzmann's weights. Their kT is set to two fifths of the phonons' energy, so that a parabolic band's current would be carried at that energy.", "For the coupling and the range of masses, a band is taken as a parabola in each direction, which understates α and the polaron's mass where it flattens further out. Where it doesn't reach the phonons' energy, the parabola is fitted where it comes nearest to that, and is rough. In the coupling, a split-off band counts by its Boltzmann factor at 300 K, or is left out if it's over 0.04 eV away and flat in some direction. A polaron's mass is the conductivity mass times the factor that Feynman's whole solution gives for the ellipsoid that best fits its band."]}, "run_times": {"this_property": ["r²SCAN DFPT Γ-point phonons, permittivity and Born charges with their ground state (16 atoms, 72 k-points, further k-points of its own for the field's response): 41 s on 16 vCPUs (AMD EPYC).", "r²SCAN single point with band energies (16 atoms, 45 k-points, bands at 56 k-points): 7 s on 16 vCPUs (AMD EPYC).", "r²SCAN single point with band energies, 4 runs (16 atoms, 45 k-points): from 9 s (bands at 10 k-points) to 10 s (bands at 6 k-points) on 4 vCPUs (AMD EPYC), summing to 39 s.", "r²SCAN single point with band energies, 4 runs (16 atoms, 45 k-points, bands at 6 k-points): 6 to 20 s each on 4 vCPUs (Intel Xeon), summing to 53 s.", "Together these used 19 vCPU-minutes."]}}